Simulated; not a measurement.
{"formula": "InP3O9", "space_group": "Cc", "property": "effective masses", "method": {"name": "r²SCAN without spin–orbit coupling or phonons, as the bare bands' conductivity masses, averaged over each edge's carriers at 300 K", "program": "The DFT code and BoltzTraP2 26.3.1", "known_error": "We have no test on bands as narrow as its holes', whose masses depend strongly on the functional, and whose real carriers often hop as small polarons, while in our tests the electrons' masses of 12 semiconductors were 8% off HSE06's."}, "notes": ["A carrier's mass is the harmonic mean over directions.", "The distance to the next band is the least at one k-point, among the states within 0.1 eV of the edge.", "A density-of-states mass gives the effective density of states at 300 K, and can lie under the conductivity mass where a band isn't parabolic.", "The remaining notes are on the crystal's structure and ground state.", "The gap in r²SCAN is typically 20 to 30% too narrow, by our tests."], "structure": {"cell": {"a": 13.593, "b": 19.693, "c": 9.702, "beta": 127.11}, "sites": [["In", "4a", 0, 0.0778, 0], ["In", "4a", 0.0021, 0.4098, 0.0008], ["In", "4a", 0.4817, 0.257, 0.9643], ["P", "4a", 0.1365, 0.1942, 0.3074], ["P", "4a", 0.1373, 0.1367, 0.8175], ["P", "4a", 0.1469, 0.4724, 0.8344], ["P", "4a", 0.2246, 0.3595, 0.7051], ["P", "4a", 0.2523, 0.3091, 0.2565], ["P", "4a", 0.2648, 0.0254, 0.7778], ["P", "4a", 0.3433, 0.1378, 0.6526], ["P", "4a", 0.3475, 0.1992, 0.1485], ["P", "4a", 0.3547, 0.4695, 0.6695], ["O", "4a", 0.0282, 0.2155, 0.2989], ["O", "4a", 0.0413, 0.107, 0.8282], ["O", "4a", 0.0508, 0.4641, 0.8615], ["O", "4a", 0.0944, 0.167, 0.6495], ["O", "4a", 0.1088, 0.1622, 0.1481], ["O", "4a", 0.1313, 0.471, 0.2215], ["O", "4a", 0.132, 0.329, 0.0912], ["O", "4a", 0.1328, 0.3116, 0.5696], ["O", "4a", 0.147, 0.0044, 0.1285], ["O", "4a", 0.1567, 0.4023, 0.7638], ["O", "4a", 0.2159, 0.1919, 0.9655], ["O", "4a", 0.217, 0.143, 0.4634], ["O", "4a", 0.2303, 0.2555, 0.36], ["O", "4a", 0.2409, 0.0817, 0.8727], ["O", "4a", 0.2528, 0.4122, 0.6074], ["O", "4a", 0.2797, 0.4766, 0.0174], ["O", "4a", 0.3281, 0.065, 0.7071], ["O", "4a", 0.3307, 0.2695, 0.2106], ["O", "4a", 0.3344, 0.3625, 0.3815], ["O", "4a", 0.3417, 0.3329, 0.8631], ["O", "4a", 0.3471, 0.1905, 0.7659], ["O", "4a", 0.3599, 0.0193, 0.4206], ["O", "4a", 0.367, 0.1439, 0.2671], ["O", "4a", 0.3852, 0.4991, 0.8325], ["O", "4a", 0.4458, 0.2096, 0.1265], ["O", "4a", 0.4491, 0.1362, 0.6447], ["O", "4a", 0.4613, 0.4444, 0.6776]], "relaxed_in": "r²SCAN", "starting_structure": "a calculated one from the Materials Project"}, "values": {"electron_mass_mₑ": 0.59, "electron_masses_by_direction_mₑ": {"at 5° from a": 0.56, "along b": 0.59, "at 5° from the normal to the ab plane": 0.6}, "electron_density_of_states_mass_mₑ": 0.58, "effective_density_of_conduction_states_at_300_K_per_cm3": 1.1e+19, "conduction_bottom_at": "Γ", "distance_to_the_next_conduction_band_eV": 0.95, "hole_mass_mₑ": 10, "hole_masses_by_direction_mₑ": {"at 10° from a": 5.3, "along b": 18, "at 10° from the normal to the ab plane": 19}, "hole_density_of_states_mass_mₑ": 7.9, "effective_density_of_valence_states_at_300_K_per_cm3": 5.5e+20, "valence_top_at": "Γ", "distance_to_the_next_valence_band_eV": 0.0}, "ground_state": {"method": "r²SCAN", "program": "dft", "energy_above_hull_meV_per_atom": 0, "magnetic_order": "none"}, "run_times": {"this_property": ["r²SCAN single point with band energies, 5 runs (78 atoms, 12 k-points): from 48 s (bands at 22 k-points) to 10 min (bands at 320 k-points) on 16 vCPUs (AMD EPYC), summing to 28 min.", "BoltzTraP2, band interpolation and Boltzmann transport (78 atoms, 19 bands, 321 irreducible k-points): 5 s on 4 vCPUs (Intel Xeon).", "Together these used 7.4 vCPU-hours."]}}